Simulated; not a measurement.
{"title": "Ligand's swap with surface hydrogen, on Si(100)-(2×1), with one H on each dimer atom: HfCl₄ swaps Cl for the hydrogen of Si–H", "sort": "ligand's swap with surface hydrogen", "process": "Steps of this sort occur in area-selective deposition. These molecules and this surface are one of many combinations that were calculated for comparison, and need not be a working process.", "equation": "Si–H* + HfCl₄ → Si–Cl* + HfHCl₃", "notation": "A star marks what is bound to the surface.", "surface": "Si(100)-(2×1), with one H on each dimer atom", "molecules": ["HfCl₄, hafnium tetrachloride"], "series": [{"series": "on several surfaces: HfCl₄ swaps Cl for the hydrogen of X–H", "what_changes": "the surface", "here": "Si(100)-(2×1), with one H on each dimer atom"}, {"series": "on Si(100)-(2×1), with one H on each dimer atom: MCl₄ swaps Cl for the hydrogen of Si–H", "what_changes": "the central atom M", "here": "Hf"}, {"series": "on Si(100)-(2×1), with one H on each dimer atom: HfL₄ swaps L for the hydrogen of Si–H", "what_changes": "the ligand L", "here": "Cl"}], "method": {"slab": "The slab was cut from the bulk crystal, with 7 atomic layers and an H-capped back. The lowest 2 layers and their H are held. The cell has r²SCAN+rVV10's own lattice constants. This is the flat monohydride, whereas a wafer that was last cleaned in HF is rougher and richer in H. For this record DFT relaxed all but the 32 held atoms of the slab's 80 (Si₅₆H₂₄), in a periodic cell of 10.87 by 10.87 Å at 90° (1.18 nm²) that is 27.5 Å high.", "dft": "Plane-wave PAW DFT in our DFT code, with a cutoff of 510 eV (around which the plane waves fade out), a 2×2 mesh of k-points shifted from Γ by 0.5 and 0.5 of a step, Gaussian smearing of 0.01 eV and a dipole correction. Each gas is one molecule in a box, at the same cutoff. Structures were converged on r²SCAN+rVV10's own forces, to 0.03 eV/Å unless a doubt says otherwise, by our optimiser, in which a learned potential only chooses the next point. Each energy is then a single point with a search for lower electronic states, magnetic ones included. The values in HSE06-D3(BJ), rev-vdW-DF2, RPBE and ωB97M-V are such single points on r²SCAN+rVV10's structures, and not those methods' own minima or saddles. RPBE has no dispersion term, so can put a state that dispersion binds, as it does a large adsorbed molecule, far too high.", "search": "Paths were searched with the potential PET-MAD (PET-MAD-S 1.6, learned from r²SCAN without spin), with D3(BJ) added. From 2 choices of reacting atoms it relaxed 215 poses with the bonds half made, tried to climb from 27 of them to saddles, and drove the bonds from 20 other starts, and found 29 paths, repeats included. A second learned potential made 137 further searches for saddles and relaxed 200 poses of the adsorbed gas. The path that is given began as the second potential's proposal. 4 of the lowest paths were then tried in DFT. The record gives one that runs downhill from the gas if there is one, and otherwise the lowest, preferring those without side reactions. Each saddle has a negative curvature in DFT, and was followed down on both sides. A lower path, or another reaction altogether, may exist. Any barrier between the gas and the path's start wasn't searched for in DFT.", "zero_point_terms": "They are harmonic, from the vibrations of 11 atoms at and around the reacting bonds, with all the others held. Each is for r²SCAN+rVV10's own states, and needn't suit a method whose value is between others.", "warnings": "The optimiser's points go through the program's interface for dynamics, which can warn of a trajectory's energy whenever the search jumps to an unrelated structure. A real change of electronic state at a given structure shows against its single point, and is then listed as a doubt."}, "known_errors": ["This sort of step hasn't been checked against measurements. Where 17 of our saddles' energies from the gas were set against experiments, mostly for small molecules on silicon and metals, r²SCAN+rVV10 was off by 0.38 eV on average (70% of their mean size), and too low in 16. On the same structures the error was 0.30 eV (55%) in rev-vdW-DF2, 0.28 eV (51%) in RPBE.", "In 97 random steps of this kind, searched with one potential, a second search with twice the tries found a path more than 0.1 eV lower, or one with no barrier, in 16, where barriers averaged 0.9 eV. Three slower ones hadn't ended, and neither search can find a mechanism that wasn't among its routes.", "On our structures, mostly of non-metals, VASP's single points repeated 133 of r²SCAN+rVV10's barriers to 0.008 eV on average (1% of their mean size), and 159 reaction energies to 0.012 eV (1%). A finer k-mesh moved such values by under 0.01 eV on average (under 1%), and by 0.17 eV at most.", "Energies are electronic ones, extrapolated to no smearing, with no zero-point, thermal or entropy terms and no spin–orbit coupling. They hold for this slab and coverage, and the slab's size wasn't varied for this case."], "reacting_bonds": {"site_and_mechanism": "at a SiH bonded to three Si", "bonds_to_form": ["Si55–Cl82", "Hf81–H79"], "bonds_to_break": ["Si55–H79"], "bonds_free_to_break_or_stay": ["Hf81–Cl82"]}, "outcome": "One saddle was found on the path. The path's largest rise is from the path's start to the products apart.", "values": [{"quantity": "barrier", "definition": "The energy of the saddle less that of the path's start.", "eV": {"r²SCAN+rVV10": 1.15, "HSE06-D3(BJ)": 1.11, "rev-vdW-DF2": 1.1, "RPBE": 1.17, "ωB97M-V": 1.23}, "agreement": "The slab's 4 methods with dispersion span 0.13 eV, or 11% of r²SCAN+rVV10's value.", "zero_point_term_to_add_eV": {"r²SCAN+rVV10": -0.02}}, {"quantity": "saddle's energy from the gas", "definition": "The energy of the saddle less that of the reactants apart. It's negative where the saddle lies below the gas's level.", "eV": {"r²SCAN+rVV10": 0.71, "HSE06-D3(BJ)": 0.46, "rev-vdW-DF2": 0.69, "RPBE": 1.58, "ωB97M-V": 0.68}, "agreement": "The slab's 4 methods with dispersion agree on the sign, and span 0.25 eV, or 35% of r²SCAN+rVV10's value. RPBE, without dispersion, has the same sign as r²SCAN+rVV10.", "zero_point_term_to_add_eV": {"r²SCAN+rVV10": -0.01}}, {"quantity": "reverse barrier", "definition": "The energy of the saddle less that of the path's end.", "eV": {"r²SCAN+rVV10": 0.2, "HSE06-D3(BJ)": 0.23, "rev-vdW-DF2": 0.17, "RPBE": 0.12, "ωB97M-V": 0.34}, "agreement": "The slab's 4 methods with dispersion span 0.17 eV, or 85% of r²SCAN+rVV10's value.", "zero_point_term_to_add_eV": {"r²SCAN+rVV10": -0.01}}, {"quantity": "largest rise", "definition": "Each method's own largest rise from one state to a later one, between the reactants and the products, among the states that it calculated. In r²SCAN+rVV10 it's from the path's start to the products apart.", "eV": {"r²SCAN+rVV10": 1.65, "HSE06-D3(BJ)": 1.75, "rev-vdW-DF2": 1.52, "RPBE": 1.58, "ωB97M-V": 1.63}, "agreement": "The slab's 4 methods with dispersion span 0.23 eV, or 14% of r²SCAN+rVV10's value.", "zero_point_term_to_add_eV": {"r²SCAN+rVV10": -0.04}}, {"quantity": "adsorption energy", "definition": "The energy of the path's start less that of the reactants apart. It's negative where the gas binds, before it reacts. Only places near the reacting sites were searched.", "eV": {"r²SCAN+rVV10": -0.45, "HSE06-D3(BJ)": -0.65, "rev-vdW-DF2": -0.41, "RPBE": 0.41, "ωB97M-V": -0.55}, "agreement": "The slab's 4 methods with dispersion agree on the sign, and span 0.24 eV, or 53% of r²SCAN+rVV10's value. RPBE, without dispersion, has the opposite sign to r²SCAN+rVV10.", "zero_point_term_to_add_eV": {"r²SCAN+rVV10": 0.01}}, {"quantity": "reaction energy", "definition": "The energy of the products apart less that of the reactants apart. It's negative where the step releases energy. The surface after was relaxed from this path's end, and may not be in its lowest form.", "eV": {"r²SCAN+rVV10": 1.2, "HSE06-D3(BJ)": 1.09, "rev-vdW-DF2": 1.11, "RPBE": 1.18, "ωB97M-V": 1.08}, "agreement": "The slab's 4 methods with dispersion agree on the sign, and span 0.12 eV, or 10% of r²SCAN+rVV10's value. RPBE, without dispersion, has the same sign as r²SCAN+rVV10.", "zero_point_term_to_add_eV": {"r²SCAN+rVV10": -0.03}}, {"quantity": "reaction energy before anything leaves", "definition": "The energy of the path's end less that of the reactants apart.", "eV": {"r²SCAN+rVV10": 0.51, "HSE06-D3(BJ)": 0.22, "rev-vdW-DF2": 0.52, "RPBE": 1.46, "ωB97M-V": 0.34}, "agreement": "The slab's 4 methods with dispersion agree on the sign, and span 0.30 eV, or 59% of r²SCAN+rVV10's value. RPBE, without dispersion, has the same sign as r²SCAN+rVV10.", "zero_point_term_to_add_eV": {"r²SCAN+rVV10": 0.0}}, {"quantity": "desorption energy of what leaves", "definition": "The energy of the products apart less that of the path's end. It includes the surface's relaxation afterwards, and no barrier to it was searched for.", "eV": {"r²SCAN+rVV10": 0.69, "HSE06-D3(BJ)": 0.87, "rev-vdW-DF2": 0.59, "RPBE": -0.29, "ωB97M-V": 0.74}, "agreement": "The slab's 4 methods with dispersion agree on the sign, and span 0.28 eV, or 41% of r²SCAN+rVV10's value. RPBE, without dispersion, has the opposite sign to r²SCAN+rVV10.", "zero_point_term_to_add_eV": {"r²SCAN+rVV10": -0.03}}], "rate_constants": {"about": "log₁₀ of rates in s⁻¹ over one saddle at one site, by harmonic transition-state theory. Each takes its method's energies, and r²SCAN+rVV10's quantum vibrations of the atoms that the zero-point terms cover, with those under 50 cm⁻¹ raised to that. The spread is that of the methods with dispersion. It isn't the whole error, since tunnelling, other paths, anharmonic motion and the other atoms' entropy are left out. None is given where a barrier is too low for the theory, or from a molecule that the method binds by under 3kT. They haven't been checked against measurements, and aren't rates of growth or etching.", "tables": [{"of": "From the gas over the saddle. It's for a free site and an ideal gas at 1 Torr, and holds while adsorbed molecules mostly desorb again. None is given where they would mostly fill the site. The products lie above this saddle, so the whole step can be far slower.", "rates": [{"celsius": 100, "log10_per_second": {"r²SCAN+rVV10": -9.6, "HSE06-D3(BJ)": -6.2, "rev-vdW-DF2": -9.4, "RPBE": -21.4, "ωB97M-V": -9.3}, "spread_in_decades": 3.4}, {"celsius": 200, "log10_per_second": {"r²SCAN+rVV10": -7.5, "HSE06-D3(BJ)": -4.8, "rev-vdW-DF2": -7.3, "RPBE": -16.8, "ωB97M-V": -7.2}, "spread_in_decades": 2.7}, {"celsius": 300, "log10_per_second": {"r²SCAN+rVV10": -6.0, "HSE06-D3(BJ)": -3.8, "rev-vdW-DF2": -5.9, "RPBE": -13.7, "ωB97M-V": -5.8}, "spread_in_decades": 2.2}, {"celsius": 400, "log10_per_second": {"r²SCAN+rVV10": -5.0, "HSE06-D3(BJ)": -3.1, "rev-vdW-DF2": -4.9, "RPBE": -11.5, "ωB97M-V": -4.8}, "spread_in_decades": 1.9}]}, {"of": "From the path's start over the saddle. The molecule can desorb instead, so this doesn't rank gases by how readily they react. The products lie above this saddle, so the whole step can be far slower.", "rates": [{"celsius": 100, "log10_per_second": {"r²SCAN+rVV10": -3.3, "HSE06-D3(BJ)": -2.7, "rev-vdW-DF2": -2.5, "RPBE": null, "ωB97M-V": -4.3}, "spread_in_decades": 1.8}, {"celsius": 200, "log10_per_second": {"r²SCAN+rVV10": 0.0, "HSE06-D3(BJ)": 0.4, "rev-vdW-DF2": 0.5, "RPBE": null, "ωB97M-V": -0.9}, "spread_in_decades": 1.4}, {"celsius": 300, "log10_per_second": {"r²SCAN+rVV10": 2.1, "HSE06-D3(BJ)": 2.5, "rev-vdW-DF2": 2.5, "RPBE": null, "ωB97M-V": 1.4}, "spread_in_decades": 1.1}, {"celsius": 400, "log10_per_second": {"r²SCAN+rVV10": 3.6, "HSE06-D3(BJ)": 3.9, "rev-vdW-DF2": 4.0, "RPBE": null, "ωB97M-V": 3.0}, "spread_in_decades": 1.0}]}, {"of": "Backwards from the path's end over the saddle. The molecule can desorb instead, so this doesn't rank gases by how readily they react.", "rates": [{"celsius": 100, "log10_per_second": {"r²SCAN+rVV10": 9.7, "HSE06-D3(BJ)": 9.2, "rev-vdW-DF2": 10.1, "RPBE": null, "ωB97M-V": 7.8}, "spread_in_decades": 2.3}, {"celsius": 200, "log10_per_second": {"r²SCAN+rVV10": 10.3, "HSE06-D3(BJ)": 9.9, "rev-vdW-DF2": 10.6, "RPBE": null, "ωB97M-V": 8.7}, "spread_in_decades": 1.9}, {"celsius": 300, "log10_per_second": {"r²SCAN+rVV10": 10.6, "HSE06-D3(BJ)": 10.3, "rev-vdW-DF2": 10.9, "RPBE": null, "ωB97M-V": 9.4}, "spread_in_decades": 1.5}, {"celsius": 400, "log10_per_second": {"r²SCAN+rVV10": 10.9, "HSE06-D3(BJ)": 10.6, "rev-vdW-DF2": 11.1, "RPBE": null, "ωB97M-V": 9.8}, "spread_in_decades": 1.3}]}]}, "notes": ["A separate search over sites and conformers found no product of this equation alone that lies more than 0.05 eV below this path's."], "states": {"about": "All of these are r²SCAN+rVV10's, unless a key names another method. An atom's number is its place in the cell, and a bonded neighbour is any atom within about 1.3 times the sum of the covalent radii, which at a saddle can be a mere contact. Energies count from the surface before the step, with any arriving gas far away. An imaginary wavenumber is from DFT's curvature along a direction that the optimiser's model gave, so its size is a lower limit. Stiff vibrations are the harmonic ones above 1300 cm⁻¹, of the atoms around the reacting bonds alone. Bader's charges are left out where their basins were doubtful, and on a slab with covalent bonds between like atoms, where their signs can mislead. Löwdin's are on another scale, and are too positive by the electrons that their orbitals miss, as their mean shows. A slab's gap and edges are those of the whole thin slab at its k-points, surface states and underside included, so they aren't the material's own. Those points omit Γ, so they can overstate even the slab's gap, and serve only to compare states. Where a molecule has no bound empty level, its LUMO is a state of its box. The dipole is the whole cell's, and is positive where its positive end is on top.", "in_order": [{"state": "the surface before the step", "is": "a minimum", "lengths_Å": {"Si55–H79": 1.49}, "stiff_vibrations_per_cm": [2155, 2161], "bonded_neighbours_Å": {"Si55": "H79 1.49, Si42 2.36, Si47 2.36, Si54 2.41", "H79": "Si55 1.49"}, "loewdin_charges_e": {"Si55": 0.15, "H79": -0.04, "mean of all atoms": 0.04}, "gap_eV": {"r²SCAN+rVV10": 1.69, "HSE06-D3(BJ)": 2.12}, "band_edges_from_the_vacuum_eV": {"r²SCAN+rVV10": {"highest_filled": -5.24, "lowest_empty": -3.56}, "HSE06-D3(BJ)": {"highest_filled": -5.49, "lowest_empty": -3.37}}, "dipole_e_Å": 0.04}, {"state": "the arriving gas", "is": "a molecule of HfCl₄", "lengths_Å": {"Hf81–Cl82": 2.3}, "bonded_neighbours_Å": {"Hf81": "Cl85 2.30, Cl82 2.30, Cl84 2.30, Cl83 2.30", "Cl82": "Hf81 2.30"}, "loewdin_charges_e": {"Hf81": 1.18, "Cl82": -0.25, "mean of all atoms": 0.04}, "homo_lumo_gap_eV": {"r²SCAN+rVV10": 5.88, "HSE06-D3(BJ)": 6.82}}, {"state": "the path's start", "is": "a minimum", "energy_eV": -0.45, "lengths_Å": {"Si55–Cl82": 3.9, "Hf81–H79": 2.31, "Si55–H79": 1.51, "Hf81–Cl82": 2.32}, "stiff_vibrations_per_cm": [2067, 2178], "bonded_neighbours_Å": {"Si55": "H79 1.51, Si47 2.35, Si42 2.35, Si54 2.40", "H79": "Si55 1.51, Hf81 2.31", "Hf81": "Cl83 2.30, Cl84 2.32, Cl85 2.32, Cl82 2.32, H79 2.31", "Cl82": "Hf81 2.32"}, "loewdin_charges_e": {"Si55": 0.2, "H79": -0.14, "Hf81": 1.15, "Cl82": -0.27, "mean of all atoms": 0.04}, "gap_eV": {"r²SCAN+rVV10": 1.67, "HSE06-D3(BJ)": 2.11}, "dipole_e_Å": -0.24}, {"state": "the saddle", "is": "a saddle", "energy_eV": 0.71, "lengths_Å": {"Si55–Cl82": 2.27, "Hf81–H79": 1.89, "Si55–H79": 1.92, "Hf81–Cl82": 2.59}, "angles_deg": {"H79–Si55–Cl82": 75, "Hf81–Cl82–Si55": 84, "Si55–H79–Hf81": 118, "Cl82–Hf81–H79": 67}, "imaginary_wavenumber_per_cm": 33, "stiff_vibrations_per_cm": [1513, 2159], "bonded_neighbours_Å": {"Si55": "Cl82 2.27, Si42 2.35, Si47 2.39, Si54 2.43", "H79": "Hf81 1.89", "Hf81": "H79 1.89, Cl83 2.31, Cl84 2.32, Cl85 2.32, Cl82 2.59", "Cl82": "Si55 2.27, Hf81 2.59"}, "loewdin_charges_e": {"Si55": 0.32, "H79": -0.23, "Hf81": 1.1, "Cl82": -0.18, "mean of all atoms": 0.04}, "gap_eV": {"r²SCAN+rVV10": 1.67, "HSE06-D3(BJ)": 2.1}, "dipole_e_Å": -0.34}, {"state": "the path's end", "is": "a minimum", "energy_eV": 0.51, "lengths_Å": {"Si55–Cl82": 2.14, "Hf81–H79": 1.86, "Si55–H79": 2.76, "Hf81–Cl82": 2.79}, "stiff_vibrations_per_cm": [1608, 2073], "bonded_neighbours_Å": {"Si55": "Cl82 2.14, Si47 2.34, Si42 2.35, Si54 2.40", "H79": "Hf81 1.86", "Hf81": "H79 1.86, H78 2.29, Cl83 2.31, Cl84 2.32, Cl85 2.36, Cl82 2.79, Si54 3.28", "Cl82": "Si55 2.14, Hf81 2.79"}, "loewdin_charges_e": {"Si55": 0.34, "H79": -0.29, "Hf81": 1.07, "Cl82": -0.16, "mean of all atoms": 0.04}, "gap_eV": {"r²SCAN+rVV10": 1.67, "HSE06-D3(BJ)": 2.1}, "dipole_e_Å": -0.53, "other_bonds_since_the_reactants": "Si54–Hf81 and H78–Hf81 formed"}, {"state": "the surface after the step", "is": "a minimum", "lengths_Å": {"Si55–Cl82": 2.08}, "stiff_vibrations_per_cm": [2163], "bonded_neighbours_Å": {"Si55": "Cl82 2.08, Si47 2.35, Si42 2.35, Si54 2.41", "Cl82": "Si55 2.08"}, "loewdin_charges_e": {"Si55": 0.37, "Cl82": -0.25, "mean of all atoms": 0.04}, "gap_eV": {"r²SCAN+rVV10": 1.67, "HSE06-D3(BJ)": 2.1}, "band_edges_from_the_vacuum_eV": {"r²SCAN+rVV10": {"highest_filled": -5.45, "lowest_empty": -3.78}, "HSE06-D3(BJ)": {"highest_filled": -5.7, "lowest_empty": -3.61}}, "dipole_e_Å": -0.1}, {"state": "the leaving gas", "is": "a molecule of HfHCl₃", "lengths_Å": {"Hf81–H79": 1.81}, "stiff_vibrations_per_cm": [1801], "bonded_neighbours_Å": {"H79": "Hf81 1.81", "Hf81": "H79 1.81, Cl84 2.30, Cl85 2.30, Cl83 2.30"}, "loewdin_charges_e": {"H79": -0.25, "Hf81": 1.19, "mean of all atoms": 0.04}, "homo_lumo_gap_eV": {"r²SCAN+rVV10": 5.35, "HSE06-D3(BJ)": 6.31}}]}, "structures": {"about": "Positions in Å of the reacting groups and the atoms that hold them, with the vacuum along +z. The slab is periodic in its plane, so two bonded atoms may be printed a cell apart. The minima and saddles are r²SCAN+rVV10's.", "the path's start": "Si42 6.86 9.43 13.72; Si47 9.61 12.17 13.74; Si54 10.38 8.63 14.94; Si55 8.69 10.33 14.89; H78 10.73 8.24 16.33; H79 8.29 10.68 16.30; Hf81 8.51 11.62 18.40; Cl82 8.06 13.48 17.09; Cl83 8.60 12.50 20.52; Cl84 6.80 10.06 18.56; Cl85 10.65 10.77 18.11", "the saddle": "Si42 6.83 9.41 13.71; Si47 9.58 12.13 13.71; Si54 10.41 8.67 14.93; Si55 8.62 10.32 14.93; H78 10.76 8.32 16.34; H79 8.05 9.14 16.33; Hf81 8.43 9.62 18.12; Cl82 7.93 11.67 16.62; Cl83 6.69 10.21 19.52; Cl84 8.67 7.36 18.56; Cl85 10.50 10.51 18.68", "the path's end": "Si42 6.84 9.41 13.72; Si47 9.61 12.19 13.71; Si54 10.36 8.66 14.89; Si55 8.67 10.37 14.83; H78 10.81 8.35 16.29; H79 8.40 8.17 16.48; Hf81 9.32 8.73 18.00; Cl82 8.11 10.95 16.82; Cl83 7.70 8.96 19.63; Cl84 10.19 6.63 18.46; Cl85 11.09 10.25 18.33"}, "run_times": ["search for the step's paths with the learned potential PET-MAD and D3(BJ) (85 atoms): 1,259 s on 16 vCPUs (AMD EPYC).", "first guesses at the step's saddles with the learned potential PET-MAD and D3(BJ) (85 atoms): 127 s on 16 vCPUs (Intel Xeon).", "searches for saddles and their ends with a learned potential, and not DFT, 3 runs (85 atoms): 7 to 93 s each on one shared H100.", "turning groups about their bonds, with no energies: 2 s on 4 vCPUs (AMD EPYC).", "relaxations with a learned potential, and not DFT, 2 runs (80 to 85 atoms): 10 to 18 s each on one shared H100.", "checks of the proposed structures with the learned potential PET-MAD and D3(BJ), 2 runs (85 atoms): 32 to 93 s each on 8 vCPUs (AMD EPYC, Intel Xeon).", "r²SCAN+rVV10 relaxation in our DFT code, with the learned potential PET-MAD choosing the steps, 8 runs (80 to 85 atoms): 26 to 115 s each on 16 vCPUs (AMD EPYC).", "r²SCAN+rVV10 single point in our DFT code, with a search for lower electronic states, 11 runs (80 to 85 atoms): 51 to 107 s each on 16 vCPUs (AMD EPYC).", "r²SCAN+rVV10 relaxation of a molecule in our DFT code, with the learned potential PET-MAD choosing the steps, 2 runs (5 atoms): 16 to 19 s each on 8 vCPUs (AMD EPYC).", "r²SCAN+rVV10 single point of a molecule in our DFT code, with a search for lower electronic states, 2 runs (5 atoms): 28 to 44 s each on 8 vCPUs (AMD EPYC).", "r²SCAN+rVV10 search for saddles and their ends in our DFT code, with the learned potential PET-MAD choosing the steps (85 atoms): 588 s on 16 vCPUs (AMD EPYC).", "search for the lowest product with the learned potential PET-MAD and D3(BJ) (85 atoms): 93 s on 16 vCPUs (Intel Xeon).", "rev-vdW-DF2 single point of a molecule in our DFT code, with a search for lower electronic states, 2 runs (5 atoms): 20 to 30 s each on 8 vCPUs (AMD EPYC).", "RPBE single point of a molecule in our DFT code, with a search for lower electronic states, 2 runs (5 atoms): 10 to 24 s each on 8 vCPUs (AMD EPYC).", "HSE06-D3(BJ) single point of a molecule in our DFT code, with a search for lower electronic states, 2 runs (5 atoms): 24 to 48 s each on 8 vCPUs (AMD EPYC).", "ωB97M-V single point of a molecule in our DFT code, with a search for lower electronic states, 2 runs (5 atoms): 48 to 105 s each on 8 vCPUs (AMD EPYC).", "rev-vdW-DF2 single point in our DFT code, with a search for lower electronic states (80 atoms): 31 s on 16 vCPUs (AMD EPYC).", "RPBE single point in our DFT code, with a search for lower electronic states (80 atoms): 25 s on 16 vCPUs (AMD EPYC).", "HSE06-D3(BJ) single point in our DFT code, with a search for lower electronic states (80 atoms): 15 s on one H200.", "ωB97M-V single point in our DFT code, with a search for lower electronic states (80 atoms): 31 s on one H200.", "rev-vdW-DF2 single points on 4 structures in our DFT code, with a search for lower electronic states (85 atoms): 250 s on 16 vCPUs (AMD EPYC).", "RPBE single points on 4 structures in our DFT code, with a search for lower electronic states (85 atoms): 164 s on 16 vCPUs (AMD EPYC).", "HSE06-D3(BJ) single points on 4 structures in our DFT code, with a search for lower electronic states (85 atoms): 59 s on one H200.", "ωB97M-V single points on 4 structures in our DFT code, with a search for lower electronic states (85 atoms): 147 s on one H200.", "r²SCAN+rVV10 force constants by finite differences in our DFT code, 5 runs (80 to 85 atoms): 186 to 834 s each on 16 vCPUs (AMD EPYC, Intel Xeon).", "r²SCAN+rVV10 force constants by finite differences in our DFT code, 2 runs (5 atoms): 83 to 142 s each on 8 vCPUs (AMD EPYC)."]}